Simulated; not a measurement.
{"formula": "Ba2CeCrO6", "space_group": "I4/mmm", "property": "relaxed structure and formation energy", "method": {"name": "r²SCAN+U (U = 1 eV on Ce and 1 eV on Cr)", "program": "dft", "known_error": "On oxides and halides of Ce and uranium in our tests, it missed measured formation enthalpies by 0.04 eV per atom on average."}, "notes": ["A learned potential took the relaxation's first steps, and DFT finished it. No distortion of lower symmetry was looked for, except any that an order of spins or orbitals brings, so the crystal may be unstable against one.", "The hull is built from a list of measured and predicted phases of these elements, in the same method. Most of those were relaxed by a learned potential and then loosely by DFT, which in a few left the potential's cell as it was.", "The energies of the metals with a U, and of O₂, F₂ and Cl₂, each have a shift that is fitted to measured formation enthalpies.", "A label such as O1 counts that element's sites, in the structure's order.", "The formation energy is relative to bcc Ba, Ce's fitted energy, Cr's fitted energy and O₂'s fitted energy.", "Our list of phases has no other structure of this formula, so none was compared.", "Its gap is called direct or indirect in the zone of the magnetic cell, which is twice as large as the crystal's primitive cell and folds its bands.", "r²SCAN+U can choose the wrong magnetic order, or give one to a crystal that really has none.", "With a U, an order of the d orbitals can distort a crystal far more than it really does."], "caution": "Some of these results are doubtful; see the notes after them.", "values": {"formation_energy_eV_per_atom": -3.03, "energy_above_hull_meV_per_atom": 43, "band_gap_eV": 0.67, "gap_is_direct": false, "least_direct_gap_eV": 0.88, "density_g_per_cm3": 6.48, "volume_Å3_per_atom": 14.43, "magnetic_order": "antiferromagnetic", "kind_of_order_is_decided_in_this_method": false, "net_moment_μB_per_formula_unit": 0.0, "dimensions_of_bonding": 3, "is_polar": false, "nearest_neighbours_Å": {"Cr–O": 1.9, "Ce–O": 2.22, "Ba–O": 2.94}, "neighbours": {"Ba": "12 O (8 at 2.94 and 4 at 2.95 Å) [BaO₁₂ cuboctahedron]", "Ce": "6 O (4 at 2.22 and 2 at 2.25 Å) [CeO₆ octahedron]", "Cr": "6 O (2 at 1.90 and 4 at 1.95 Å) [CrO₆ octahedron]", "O1": "1 Cr at 1.90 Å, 1 Ce at 2.25 Å and 4 Ba at 2.95 Å", "O2": "1 Cr at 1.95 Å, 1 Ce at 2.22 Å and 4 Ba at 2.94 Å"}, "shortest_distances_of_other_pairs_Å": {"Ba–Ce": 3.61, "Ba–Cr": 3.61}, "lowest_mixture_of_other_formulas": [{"formula": "BaCeO3", "space_group": "Pnma", "share_of_atoms": 0.429, "formation_energy_eV_per_atom": -3.486, "structure_is_from": "the Materials Project"}, {"formula": "Ba5Cr5O14", "space_group": "P-3m1", "share_of_atoms": 0.343, "formation_energy_eV_per_atom": -2.68, "structure_is_from": "the Materials Project"}, {"formula": "Ba3Cr2O8", "space_group": "C2", "share_of_atoms": 0.186, "formation_energy_eV_per_atom": -2.686, "structure_is_from": "the Materials Project"}, {"formula": "CeO2", "space_group": "Fm-3m", "share_of_atoms": 0.043, "formation_energy_eV_per_atom": -3.768, "structure_is_from": "the Materials Project"}], "energy_above_that_mixture_meV_per_atom": 43}, "structure": {"cell": {"a": 5.896, "c": 8.3}, "sites": [["Ba", "4d", 0, 0.5, 0.25], ["Ce", "2a", 0, 0, 0], ["Cr", "2b", 0, 0, 0.5], ["O", "4e", 0, 0, 0.271], ["O", "8h", 0.2659, 0.2659, 0]], "relaxed_in": "r²SCAN+U (U = 1 eV on Ce and 1 eV on Cr)", "before_relaxation": {"source": "a calculated one from the Alexandria database", "space_group": "Fm-3m", "cell": {"a": 8.429}, "sites": [["Ba", "8c", 0.25, 0.25, 0.25], ["Ce", "4a", 0, 0, 0], ["Cr", "4b", 0.5, 0.5, 0.5], ["O", "24e", 0.2656, 0, 0]]}}, "notes_on_the_results": {"notes": ["The crystal's structure is within 0.1 Å of space group Fm-3m.", "The crystal's relaxation began in space group Fm-3m with 10 atoms in the primitive cell, and didn't keep that symmetry.", "Through its 12 O, Ba shares faces with 6 Ba, 4 Ce and 4 Cr, and corners with 12 Ba. Through its 6 O, Ce shares faces with 8 Ba, and corners with 6 Cr. Through its 6 O, Cr shares faces with 8 Ba, and corners with 6 Ce.", "The magnetic order is undecided, since the lowest states are too close to rank with confidence.", "The gap depends on the order: in r²SCAN+U and on the same k-points, another state, with a net moment of 2.0 μB per formula unit, has a gap that is 0.20 eV narrower.", "Occupations of the f and d shells' natural orbitals, out of 1 for each spin, with U = 1 eV on Ce and 1 eV on Cr: Ce, 0.11 × 2, 0.10, 0.05 × 3, 0.00 in both spins; Cr, majority 0.97 × 2, 0.42, 0.39, 0.32 and minority 0.34, 0.33, 0.19, 0.15, 0.14.", "The electrons with a U may settle in several states, and this is the lowest that a search found in this cell. The orbitals with a U have less symmetry than the starting structure, and the atoms were free to follow.", "In our tests on oxides of tetravalent or pentavalent Cr, so narrow a gap in r²SCAN with a U was typically a quarter of HSE06's. So it may be several times too narrow, though the only one that we could set against measurement was too wide."]}, "run_times": {"relaxation_and_ground_state": ["The learned potential PET-OMat, first guess at the structure, which DFT may not use (10 atoms): 7 s on 4 vCPUs (Intel Xeon).", "r²SCAN+U single point, 10 runs: from 16 s (10 atoms, 108 k-points, light settings) to 62 s (20 atoms, 24 k-points, spin-polarised, light settings) on 4 vCPUs (Intel Xeon), summing to 5.1 min.", "r²SCAN+U single point, 2 runs (20 atoms, spin-polarised, light settings): 18 s (54 k-points) and 20 s (64 k-points) on 16 vCPUs (Intel Xeon).", "r²SCAN+U search for the lowest filling of the orbitals, 2 runs (spin-polarised, light settings): 54 s (20 atoms, 15 k-points) and 94 s (10 atoms, 16 k-points) on 4 vCPUs (Intel Xeon).", "r²SCAN+U relaxation (10 atoms, 5×5×5 k-mesh, spin-polarised, 6 steps): 1.8 min on 4 vCPUs (Intel Xeon).", "r²SCAN+U relaxation, 4 runs (spin-polarised): from 26 s (10 atoms, 5×5×5 k-mesh, 5 steps) to 16 min (20 atoms, 200 k-points, 13 steps) on 16 vCPUs (Intel Xeon), summing to 17 min.", "r²SCAN+U single point with band energies, 3 runs (20 atoms, 200 k-points, spin-polarised): from 80 s (bands at 26 k-points) to 2.0 min (bands at 150 k-points) on 16 vCPUs (Intel Xeon), summing to 5.0 min.", "Together these used 6.7 vCPU-hours."]}}